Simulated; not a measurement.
{"material": "amorphous Si₀.₉B₀.₁O₀.₄₃N₁.₀₁ on 4H-SiC", "family": "amorphous insulators on GaN and silicon carbide", "design": {"channel": "4H-SiC", "host": "Si", "guest": "B", "share": 0.1, "nitrogen": 0.7}, "what": "one periodic stack of amorphous Si₀.₉B₀.₁O₀.₄₃N₁.₀₁ and 4H-SiC(0001), with two interfaces", "formula": "B5C120H24N57O24Si165", "method": "Quenched from the melt with the learned potential PET-MAD, and partly relaxed in r²SCAN with the channel's inner planes held. The barriers use this stack's line-up, HSE06 edges for the channel, and dielectric-dependent PBE0 edges for the vibrating glass. The channel is two mirrored halves, whose backs are capped with hydrogen and face each other across a gap.", "check_against_measurements": {"summary": "Barriers for holes were compared with 18 photoemission values from three groups, mostly of simple oxides on GaN. A change of insulator within one group's values was 0.63 eV off, against 1.03 eV for predicting no change, but among the metal oxides alone it was hardly better than predicting no change. Barriers for electrons failed the same check (1.6 eV off, no better than no change), and oxynitrides, the interface's own dipole and the other properties are unchecked.", "properties": {"barrier for holes": {"bar": "missed, with an error in a change of 0.63 eV, where 0.5 was allowed and predicting no change gives 1.03", "least_change_taken_as_resolved": "0.65 eV"}}, "failed": {"barrier for electrons": "an error in a change of 1.63 eV, against a bar of 0.50 and 1.60 for predicting no change"}}, "known_limit": "Against 12 measured cases on GaN and SiC, ten of this method's conduction edges were within about 0.8 eV, as often high as low. MgO's was about 3 eV too low, and that of an oxide of Al and Ti 1.5 eV too high. So a change in the barrier for electrons between insulators was no better than predicting none.", "caveats": ["By our own rule, a cell is partly crystallised if its cations' strongest Bragg peak is over half a perfect crystal's. Glassy ones have 0.15 to 0.4 of it, and some lie between.", "The hybrid's gaps of these glasses can miss those of real films by about 2 eV either way. Silica's is 9.9 eV against a measured 8.9 (Afanas'ev and Stesmans, 2000), and MgO's barriers on GaN are 2.3 eV for holes and 0.1 for electrons, against a measured 1.2 and 2.8 (Supardan and colleagues, 2019)."], "quench_ps": 13.8, "partly_crystallised": false, "strongest_bragg_peak_of_the_cations": 0.199, "barriers_ev": {"electrons": 2.731, "holes": -0.044}, "r2scan_gap_at_one_k_point_ev": 0.017, "largest_force_left_ev_angstrom": 0.095, "structure_from_learned_potential": {"lattice_angstrom": [[9.228, 5.328, 0.0], [-9.228, 5.328, 0.0], [0.0, 0.0, 45.678]], "sites_fractional": [["Si", 0.9979, 0.5033, 0.6003], ["Si", 0.1627, 0.8363, 0.6002], ["Si", 1.0, 0.9942, 0.5979], ["Si", 0.1816, 0.3304, 0.599], ["Si", 0.328, 0.6736, 0.5999], ["Si", 0.3237, 0.1887, 0.6012], ["Si", 0.5038, 0.5213, 0.5996], ["Si", 0.6464, 0.8045, 0.6012], ["Si", 0.5087, 0.0086, 0.6019], ["Si", 0.6692, 0.3429, 0.5999], ["Si", 0.8333, 0.667, 0.5959], ["Si", 0.8391, 0.172, 0.6031], ["C", 0.1639, 0.6705, 0.5862], ["C", 0.3356, 0.0109, 0.5906], ["C", 0.158, 0.1608, 0.5827], ["C", 0.3317, 0.5072, 0.5858], ["C", 0.4978, 0.8359, 0.5872], ["C", 0.5002, 0.344, 0.5885], ["C", 0.6709, 0.6674, 0.5824], ["C", 0.8262, 0.9939, 0.5909], ["C", 0.6721, 0.1739, 0.5881], ["C", 0.834, 0.4997, 0.5843], ["C", 0.0001, 0.8326, 0.584], ["C", 0.007, 0.3353, 0.5893], ["Si", 0.1661, 0.6671, 0.5448], ["Si", 0.3338, 0.0027, 0.5462], ["Si", 0.1654, 0.1653, 0.5431], ["Si", 0.3327, 0.5015, 0.5446], ["Si", 0.4999, 0.8337, 0.5451], ["Si", 0.5001, 0.3354, 0.5455], ["Si", 0.6671, 0.6671, 0.543], ["Si", 0.8311, 0.9985, 0.546], ["Si", 0.6679, 0.1679, 0.5455], ["Si", 0.8335, 0.4996, 0.5439], ["Si", 0.0004, 0.8332, 0.5436], ["Si", 0.0014, 0.3335, 0.5458], ["C", 0.1667, 0.5, 0.5312], ["C", 0.3333, 0.8333, 0.5312], ["C", 0.1667, 1.0, 0.5312], ["C", 0.3333, 0.3333, 0.5312], ["C", 0.5, 0.6667, 0.5312], ["C", 0.5, 0.1667, 0.5312], ["C", 0.6667, 0.5, 0.5312], ["C", 0.8333, 0.8333, 0.5312], ["C", 0.6667, 1.0, 0.5312], ["C", 0.8333, 0.3333, 0.5312], ["C", 0.0, 0.6667, 0.5312], ["C", 0.0, 0.1667, 0.5312], ["Si", 0.1667, 0.5, 0.4897], ["Si", 0.3333, 0.8333, 0.4897], ["Si", 0.1667, 1.0, 0.4897], ["Si", 0.3333, 0.3333, 0.4897], ["Si", 0.5, 0.6667, 0.4897], ["Si", 0.5, 0.1667, 0.4897], ["Si", 0.6667, 0.5, 0.4897], ["Si", 0.8333, 0.8333, 0.4897], ["Si", 0.6667, 1.0, 0.4897], ["Si", 0.8333, 0.3333, 0.4897], ["Si", 0.0, 0.6667, 0.4897], ["Si", 0.0, 0.1667, 0.4897], ["C", 0.1667, 0.6667, 0.4759], ["C", 0.3333, 0.0, 0.4759], ["C", 0.1667, 0.1667, 0.4759], ["C", 0.3333, 0.5, 0.4759], ["C", 0.5, 0.8333, 0.4759], ["C", 0.5, 0.3333, 0.4759], ["C", 0.6667, 0.6667, 0.4759], ["C", 0.8333, 0.0, 0.4759], ["C", 0.6667, 0.1667, 0.4759], ["C", 0.8333, 0.5, 0.4759], ["C", 0.0, 0.8333, 0.4759], ["C", 0.0, 0.3333, 0.4759], ["Si", 0.1667, 0.6667, 0.4346], ["Si", 0.3333, 0.0, 0.4346], ["Si", 0.1667, 0.1667, 0.4346], ["Si", 0.3333, 0.5, 0.4346], ["Si", 0.5, 0.8333, 0.4346], ["Si", 0.5, 0.3333, 0.4346], ["Si", 0.6667, 0.6667, 0.4346], ["Si", 0.8333, 0.0, 0.4346], ["Si", 0.6667, 0.1667, 0.4346], ["Si", 0.8333, 0.5, 0.4346], ["Si", 0.0, 0.8333, 0.4346], ["Si", 0.0, 0.3333, 0.4346], ["C", 1.0, 0.5, 0.4209], ["C", 0.1667, 0.8333, 0.4209], ["C", 0.0, 0.0, 0.4209], ["C", 0.1667, 0.3333, 0.4209], ["C", 0.3333, 0.6667, 0.4209], ["C", 0.3333, 0.1667, 0.4209], ["C", 0.5, 0.5, 0.4209], ["C", 0.6667, 0.8333, 0.4209], ["C", 0.5, 1.0, 0.4209], ["C", 0.6667, 0.3333, 0.4209], ["C", 0.8333, 0.6667, 0.4209], ["C", 0.8333, 0.1667, 0.4209], ["Si", 1.0, 0.5, 0.3795], ["Si", 0.1667, 0.8333, 0.3795], ["Si", 0.0, 0.0, 0.3795], ["Si", 0.1667, 0.3333, 0.3795], ["Si", 0.3333, 0.6667, 0.3795], ["Si", 0.3333, 0.1667, 0.3795], ["Si", 0.5, 0.5, 0.3795], ["Si", 0.6667, 0.8333, 0.3795], ["Si", 0.5, 1.0, 0.3795], ["Si", 0.6667, 0.3333, 0.3795], ["Si", 0.8333, 0.6667, 0.3795], ["Si", 0.8333, 0.1667, 0.3795], ["C", 0.1667, 0.6667, 0.3657], ["C", 0.3333, 0.0, 0.3657], ["C", 0.1667, 0.1667, 0.3657], ["C", 0.3333, 0.5, 0.3657], ["C", 0.5, 0.8333, 0.3657], ["C", 0.5, 0.3333, 0.3657], ["C", 0.6667, 0.6667, 0.3657], ["C", 0.8333, 0.0, 0.3657], ["C", 0.6667, 0.1667, 0.3657], ["C", 0.8333, 0.5, 0.3657], ["C", 0.0, 0.8333, 0.3657], ["C", 0.0, 0.3333, 0.3657], ["H", 0.1667, 0.6667, 0.3422], ["H", 0.3333, 0.0, 0.3422], ["H", 0.1667, 0.1667, 0.3422], ["H", 0.3333, 0.5, 0.3422], ["H", 0.5, 0.8333, 0.3422], ["H", 0.5, 0.3333, 0.3422], ["H", 0.6667, 0.6667, 0.3422], ["H", 0.8333, 0.0, 0.3422], ["H", 0.6667, 0.1667, 0.3422], ["H", 0.8333, 0.5, 0.3422], ["H", 0.0, 0.8333, 0.3422], ["H", 0.0, 0.3333, 0.3422], ["Si", 0.0047, 0.5157, 0.0004], ["Si", 0.1676, 0.8397, 0.0022], ["Si", 0.9947, 0.0021, 0.9994], ["Si", 0.1656, 0.3438, 0.0001], ["Si", 0.3483, 0.6705, 0.9996], ["Si", 0.3355, 0.1686, 0.9997], ["Si", 0.4979, 0.4932, 0.9978], ["Si", 0.6734, 0.8336, 0.9975], ["Si", 0.4946, 0.9938, 0.9989], ["Si", 0.6679, 0.3337, 0.9977], ["Si", 0.832, 0.67, 0.0009], ["Si", 0.8315, 0.1664, 0.0001], ["C", 0.1773, 0.6734, 0.0138], ["C", 0.3347, 0.0035, 0.0149], ["C", 0.1658, 0.1705, 0.0119], ["C", 0.3377, 0.501, 0.0143], ["C", 0.5077, 0.8374, 0.0137], ["C", 0.5028, 0.3336, 0.0132], ["C", 0.6623, 0.6626, 0.0131], ["C", 0.8326, 0.0024, 0.0148], ["C", 0.6638, 0.1657, 0.0123], ["C", 0.8316, 0.5015, 0.0137], ["C", 0.9987, 0.8369, 0.0151], ["C", 0.9969, 0.3395, 0.0135], ["Si", 0.1691, 0.6675, 0.055], ["Si", 0.3339, 0.0008, 0.0554], ["Si", 0.1662, 0.167, 0.0542], ["Si", 0.3347, 0.5003, 0.055], ["Si", 0.5022, 0.8344, 0.0548], ["Si", 0.501, 0.3339, 0.0546], ["Si", 0.6651, 0.6661, 0.0545], ["Si", 0.8323, 0.9996, 0.0552], ["Si", 0.6658, 0.1663, 0.0543], ["Si", 0.8324, 0.4997, 0.0549], ["Si", 0.9996, 0.8343, 0.0555], ["Si", 0.9994, 0.3346, 0.0548], ["C", 0.1667, 0.5, 0.0688], ["C", 0.3333, 0.8333, 0.0688], ["C", 0.1667, 1.0, 0.0688], ["C", 0.3333, 0.3333, 0.0688], ["C", 0.5, 0.6667, 0.0688], ["C", 0.5, 0.1667, 0.0688], ["C", 0.6667, 0.5, 0.0688], ["C", 0.8333, 0.8333, 0.0688], ["C", 0.6667, 1.0, 0.0688], ["C", 0.8333, 0.3333, 0.0688], ["C", 0.0, 0.6667, 0.0688], ["C", 0.0, 0.1667, 0.0688], ["Si", 0.1667, 0.5, 0.1102], ["Si", 0.3333, 0.8333, 0.1102], ["Si", 0.1667, 1.0, 0.1102], ["Si", 0.3333, 0.3333, 0.1102], ["Si", 0.5, 0.6667, 0.1102], ["Si", 0.5, 0.1667, 0.1102], ["Si", 0.6667, 0.5, 0.1102], ["Si", 0.8333, 0.8333, 0.1102], ["Si", 0.6667, 1.0, 0.1102], ["Si", 0.8333, 0.3333, 0.1102], ["Si", 0.0, 0.6667, 0.1102], ["Si", 0.0, 0.1667, 0.1102], ["C", 0.1667, 0.6667, 0.1241], ["C", 0.3333, 0.0, 0.1241], ["C", 0.1667, 0.1667, 0.1241], ["C", 0.3333, 0.5, 0.1241], ["C", 0.5, 0.8333, 0.1241], ["C", 0.5, 0.3333, 0.1241], ["C", 0.6667, 0.6667, 0.1241], ["C", 0.8333, 0.0, 0.1241], ["C", 0.6667, 0.1667, 0.1241], ["C", 0.8333, 0.5, 0.1241], ["C", 0.0, 0.8333, 0.1241], ["C", 0.0, 0.3333, 0.1241], ["Si", 0.1667, 0.6667, 0.1654], ["Si", 0.3333, 0.0, 0.1654], ["Si", 0.1667, 0.1667, 0.1654], ["Si", 0.3333, 0.5, 0.1654], ["Si", 0.5, 0.8333, 0.1654], ["Si", 0.5, 0.3333, 0.1654], ["Si", 0.6667, 0.6667, 0.1654], ["Si", 0.8333, 0.0, 0.1654], ["Si", 0.6667, 0.1667, 0.1654], ["Si", 0.8333, 0.5, 0.1654], ["Si", 0.0, 0.8333, 0.1654], ["Si", 0.0, 0.3333, 0.1654], ["C", 1.0, 0.5, 0.179], ["C", 0.1667, 0.8333, 0.179], ["C", 0.0, 0.0, 0.179], ["C", 0.1667, 0.3333, 0.179], ["C", 0.3333, 0.6667, 0.179], ["C", 0.3333, 0.1667, 0.179], ["C", 0.5, 0.5, 0.179], ["C", 0.6667, 0.8333, 0.179], ["C", 0.5, 1.0, 0.179], ["C", 0.6667, 0.3333, 0.179], ["C", 0.8333, 0.6667, 0.179], ["C", 0.8333, 0.1667, 0.179], ["Si", 1.0, 0.5, 0.2205], ["Si", 0.1667, 0.8333, 0.2205], ["Si", 0.0, 0.0, 0.2205], ["Si", 0.1667, 0.3333, 0.2205], ["Si", 0.3333, 0.6667, 0.2205], ["Si", 0.3333, 0.1667, 0.2205], ["Si", 0.5, 0.5, 0.2205], ["Si", 0.6667, 0.8333, 0.2205], ["Si", 0.5, 1.0, 0.2205], ["Si", 0.6667, 0.3333, 0.2205], ["Si", 0.8333, 0.6667, 0.2205], ["Si", 0.8333, 0.1667, 0.2205], ["C", 0.1667, 0.6667, 0.2343], ["C", 0.3333, 0.0, 0.2343], ["C", 0.1667, 0.1667, 0.2343], ["C", 0.3333, 0.5, 0.2343], ["C", 0.5, 0.8333, 0.2343], ["C", 0.5, 0.3333, 0.2343], ["C", 0.6667, 0.6667, 0.2343], ["C", 0.8333, 0.0, 0.2343], ["C", 0.6667, 0.1667, 0.2343], ["C", 0.8333, 0.5, 0.2343], ["C", 0.0, 0.8333, 0.2343], ["C", 0.0, 0.3333, 0.2343], ["H", 0.1667, 0.6667, 0.2577], ["H", 0.3333, 0.0, 0.2577], ["H", 0.1667, 0.1667, 0.2577], ["H", 0.3333, 0.5, 0.2577], ["H", 0.5, 0.8333, 0.2577], ["H", 0.5, 0.3333, 0.2577], ["H", 0.6667, 0.6667, 0.2577], ["H", 0.8333, 0.0, 0.2577], ["H", 0.6667, 0.1667, 0.2577], ["H", 0.8333, 0.5, 0.2577], ["H", 0.0, 0.8333, 0.2577], ["H", 0.0, 0.3333, 0.2577], ["O", 0.6707, 0.1627, 0.9166], ["Si", 0.6847, 0.124, 0.6634], ["Si", 0.6842, 0.4634, 0.7823], ["O", 0.2317, 0.8137, 0.7388], ["Si", 0.1327, 0.0477, 0.6957], ["Si", 0.78, 0.2741, 0.9408], ["N", 0.614, 0.1947, 0.6874], ["N", 0.8538, 0.2754, 0.8441], ["N", 0.2885, 0.6939, 0.782], ["B", 0.9385, 0.1178, 0.9498], ["Si", 0.2518, 0.6147, 0.8925], ["N", 0.0898, 0.565, 0.8788], ["N", 0.9534, 0.9976, 0.9624], ["N", 0.0192, 0.8829, 0.6805], ["N", 0.9452, 0.4004, 0.926], ["N", 0.5997, 0.5586, 0.8848], ["N", 0.9, 0.1757, 0.754], ["Si", 0.2972, 0.4891, 0.7171], ["N", 0.4493, 0.955, 0.9621], ["Si", 0.445, 0.8187, 0.9404], ["Si", 0.8082, 0.8298, 0.9504], ["O", 0.1224, 0.1012, 0.777], ["Si", 0.2765, 0.7587, 0.7101], ["Si", 0.827, 0.5249, 0.6495], ["N", 0.0038, 0.7104, 0.9141], ["N", 0.7607, 0.0387, 0.6859], ["N", 0.9847, 0.5244, 0.6379], ["Si", 0.5063, 0.1657, 0.7845], ["Si", 0.0216, 0.3032, 0.8297], ["N", 0.1465, 0.6391, 0.6891], ["Si", 0.9813, 0.3718, 0.7419], ["N", 0.0754, 0.8159, 0.7783], ["O", 0.0322, 0.5335, 0.7581], ["N", 0.0259, 0.191, 0.925], ["Si", 0.5015, 0.814, 0.8559], ["N", 0.7434, 0.6437, 0.7832], ["Si", 0.315, 0.9903, 0.9502], ["N", 0.2532, 0.4822, 0.9148], ["N", 0.4726, 0.456, 0.959], ["O", 0.0085, 0.5729, 0.9669], ["Si", 0.9191, 0.1323, 0.6689], ["O", 0.0233, 0.9788, 0.6333], ["Si", 0.4508, 0.744, 0.7602], ["Si", 0.1356, 0.6646, 0.6543], ["B", 0.0583, 0.8885, 0.6497], ["N", 0.048, 0.2485, 0.8635], ["N", 0.849, 0.1913, 0.6421], ["Si", 0.9026, 0.7638, 0.767], ["N", 0.4622, 0.2746, 0.9061], ["N", 0.5404, 0.6399, 0.6298], ["N", 0.5008, 0.327, 0.78], ["N", 0.1116, 0.0285, 0.8913], ["O", 0.9624, 0.1565, 0.8089], ["N", 0.0814, 0.1753, 0.681], ["N", 0.3306, 0.4645, 0.6788], ["Si", 0.6499, 0.2623, 0.7253], ["Si", 0.4649, 0.0196, 0.8448], ["O", 0.7772, 0.453, 0.898], ["Si", 0.8344, 0.5246, 0.7197], ["N", 0.3613, 0.6657, 0.7268], ["O", 0.3396, 0.0414, 0.7771], ["O", 0.8245, 0.6585, 0.6317], ["N", 0.8295, 0.0766, 0.8848], ["B", 0.2289, 0.5733, 0.8005], ["Si", 0.9756, 0.8404, 0.8962], ["N", 0.5457, 0.978, 0.8725], ["N", 0.1365, 0.8212, 0.6382], ["N", 0.4023, 0.6737, 0.9632], ["Si", 0.6648, 0.0264, 0.8998], ["Si", 0.4284, 0.6232, 0.6583], ["N", 0.176, 0.3909, 0.9647], ["Si", 0.1807, 0.9952, 0.765], ["N", 0.3133, 0.6953, 0.6397], ["Si", 0.6167, 0.4142, 0.8846], ["O", 0.7434, 0.7854, 0.7014], ["Si", 0.873, 0.7473, 0.698], ["N", 0.2971, 0.1483, 0.6772], ["Si", 0.1468, 0.7063, 0.7664], ["Si", 0.3109, 0.1021, 0.8918], ["O", 0.3777, 0.6611, 0.8683], ["Si", 0.0061, 0.7103, 0.9508], ["Si", 0.6535, 0.8703, 0.7027], ["O", 0.6274, 0.3392, 0.8543], ["O", 0.6927, 0.3717, 0.6359], ["Si", 0.4308, 0.8653, 0.6611], ["N", 0.8469, 0.8931, 0.7731], ["N", 0.6625, 0.3253, 0.9592], ["O", 0.4205, 0.8589, 0.8298], ["O", 0.6016, 0.8898, 0.9234], ["N", 0.8489, 0.3679, 0.7203], ["N", 0.3691, 0.9241, 0.6895], ["N", 0.5425, 0.0104, 0.6398], ["Si", 0.0878, 0.3694, 0.931], ["O", 0.3105, 0.9889, 0.9153], ["O", 0.6503, 0.8049, 0.8574], ["Si", 0.7158, 0.0732, 0.7512], ["N", 0.559, 0.7259, 0.7822], ["O", 0.3872, 0.4248, 0.7344], ["O", 0.8843, 0.7755, 0.8657], ["N", 0.8188, 0.5742, 0.6842], ["N", 0.158, 0.8568, 0.965], ["O", 0.1277, 0.3883, 0.7267], ["Si", 0.7176, 0.3023, 0.8297], ["Si", 0.4799, 0.3491, 0.7432], ["N", 0.1474, 0.4522, 0.8131], ["N", 0.563, 0.1394, 0.8174], ["Si", 0.7187, 0.7286, 0.8791], ["O", 0.3192, 0.7551, 0.916], ["N", 0.4546, 0.201, 0.7248], ["N", 0.2731, 0.2916, 0.6286], ["N", 0.5162, 0.7828, 0.6772], ["N", 0.7815, 0.4132, 0.801], ["N", 0.6268, 0.1602, 0.7576], ["N", 0.6713, 0.4364, 0.7385], ["O", 0.1529, 0.0195, 0.7295], ["Si", 0.4923, 0.309, 0.944], ["B", 0.7007, 0.7558, 0.7813], ["O", 0.3509, 0.0648, 0.8596], ["Si", 0.4255, 0.1122, 0.693], ["Si", 0.3426, 0.5029, 0.9477], ["Si", 0.2602, 0.2845, 0.6656], ["N", 0.819, 0.8301, 0.9129], ["N", 0.6065, 0.9091, 0.7362], ["Si", 0.9535, 0.5318, 0.9008], ["Si", 0.0144, 0.1234, 0.8905], ["B", 0.8894, 0.1996, 0.8657], ["N", 0.8479, 0.6992, 0.9639], ["Si", 0.959, 0.0784, 0.779], ["N", 0.3548, 0.1589, 0.9624], ["N", 0.9074, 0.7023, 0.7315], ["N", 0.841, 0.1686, 0.9623]]}, "structure_after_r2scan": {"lattice_angstrom": [[9.228, 5.328, 0.0], [-9.228, 5.328, 0.0], [0.0, 0.0, 45.678]], "sites_fractional": [["Si", 0.9968, 0.4998, 0.6001], ["Si", 0.1619, 0.8325, 0.6004], ["Si", 0.9991, 0.9902, 0.5982], ["Si", 0.1807, 0.3259, 0.5992], ["Si", 0.3274, 0.6692, 0.5999], ["Si", 0.3225, 0.1839, 0.6012], ["Si", 0.5042, 0.5171, 0.5995], ["Si", 0.6456, 0.8017, 0.6011], ["Si", 0.508, 0.0039, 0.6022], ["Si", 0.6686, 0.3385, 0.5999], ["Si", 0.8322, 0.6632, 0.5962], ["Si", 0.8384, 0.1685, 0.6035], ["C", 0.1635, 0.6672, 0.586], ["C", 0.335, 0.0075, 0.5908], ["C", 0.1565, 0.157, 0.5826], ["C", 0.3309, 0.5028, 0.5858], ["C", 0.4967, 0.8322, 0.5869], ["C", 0.5, 0.34, 0.5883], ["C", 0.6707, 0.6648, 0.5824], ["C", 0.8257, 0.9907, 0.5909], ["C", 0.6713, 0.1701, 0.5881], ["C", 0.8328, 0.4966, 0.5841], ["C", 0.9989, 0.829, 0.584], ["C", 0.0063, 0.3321, 0.5891], ["Si", 0.1658, 0.6665, 0.5448], ["Si", 0.3336, 0.0022, 0.5463], ["Si", 0.1648, 0.1645, 0.5432], ["Si", 0.3324, 0.5007, 0.5447], ["Si", 0.4998, 0.833, 0.5452], ["Si", 0.5001, 0.3348, 0.5455], ["Si", 0.6674, 0.6668, 0.543], ["Si", 0.8308, 0.9974, 0.5462], ["Si", 0.6679, 0.1673, 0.5457], ["Si", 0.8334, 0.4992, 0.5439], ["Si", 0.0001, 0.8325, 0.5438], ["Si", 0.0017, 0.3329, 0.5459], ["C", 0.1667, 0.5, 0.5312], ["C", 0.3333, 0.8333, 0.5312], ["C", 0.1667, 1.0, 0.5312], ["C", 0.3333, 0.3333, 0.5312], ["C", 0.5, 0.6667, 0.5312], ["C", 0.5, 0.1667, 0.5312], ["C", 0.6667, 0.5, 0.5312], ["C", 0.8333, 0.8333, 0.5312], ["C", 0.6667, 1.0, 0.5312], ["C", 0.8333, 0.3333, 0.5312], ["C", 0.0, 0.6667, 0.5312], ["C", 0.0, 0.1667, 0.5312], ["Si", 0.1667, 0.5, 0.4897], ["Si", 0.3333, 0.8333, 0.4897], ["Si", 0.1667, 1.0, 0.4897], ["Si", 0.3333, 0.3333, 0.4897], ["Si", 0.5, 0.6667, 0.4897], ["Si", 0.5, 0.1667, 0.4897], ["Si", 0.6667, 0.5, 0.4897], ["Si", 0.8333, 0.8333, 0.4897], ["Si", 0.6667, 1.0, 0.4897], ["Si", 0.8333, 0.3333, 0.4897], ["Si", 0.0, 0.6667, 0.4897], ["Si", 0.0, 0.1667, 0.4897], ["C", 0.1667, 0.6667, 0.4759], ["C", 0.3333, 0.0, 0.4759], ["C", 0.1667, 0.1667, 0.4759], ["C", 0.3333, 0.5, 0.4759], ["C", 0.5, 0.8333, 0.4759], ["C", 0.5, 0.3333, 0.4759], ["C", 0.6667, 0.6667, 0.4759], ["C", 0.8333, 0.0, 0.4759], ["C", 0.6667, 0.1667, 0.4759], ["C", 0.8333, 0.5, 0.4759], ["C", 0.0, 0.8333, 0.4759], ["C", 0.0, 0.3333, 0.4759], ["Si", 0.1667, 0.6667, 0.4346], ["Si", 0.3333, 0.0, 0.4346], ["Si", 0.1667, 0.1667, 0.4346], ["Si", 0.3333, 0.5, 0.4346], ["Si", 0.5, 0.8333, 0.4346], ["Si", 0.5, 0.3333, 0.4346], ["Si", 0.6667, 0.6667, 0.4346], ["Si", 0.8333, 0.0, 0.4346], ["Si", 0.6667, 0.1667, 0.4346], ["Si", 0.8333, 0.5, 0.4346], ["Si", 0.0, 0.8333, 0.4346], ["Si", 0.0, 0.3333, 0.4346], ["C", 1.0, 0.5, 0.4209], ["C", 0.1667, 0.8333, 0.4209], ["C", 0.0, 0.0, 0.4209], ["C", 0.1667, 0.3333, 0.4209], ["C", 0.3333, 0.6667, 0.4209], ["C", 0.3333, 0.1667, 0.4209], ["C", 0.5, 0.5, 0.4209], ["C", 0.6667, 0.8333, 0.4209], ["C", 0.5, 1.0, 0.4209], ["C", 0.6667, 0.3333, 0.4209], ["C", 0.8333, 0.6667, 0.4209], ["C", 0.8333, 0.1667, 0.4209], ["Si", 1.0, 0.5, 0.3795], ["Si", 0.1667, 0.8333, 0.3795], ["Si", 0.0, 0.0, 0.3795], ["Si", 0.1667, 0.3333, 0.3795], ["Si", 0.3333, 0.6667, 0.3795], ["Si", 0.3333, 0.1667, 0.3795], ["Si", 0.5, 0.5, 0.3795], ["Si", 0.6667, 0.8333, 0.3795], ["Si", 0.5, 1.0, 0.3795], ["Si", 0.6667, 0.3333, 0.3795], ["Si", 0.8333, 0.6667, 0.3795], ["Si", 0.8333, 0.1667, 0.3795], ["C", 0.1667, 0.6667, 0.3657], ["C", 0.3333, 0.0, 0.3657], ["C", 0.1667, 0.1667, 0.3657], ["C", 0.3333, 0.5, 0.3657], ["C", 0.5, 0.8333, 0.3657], ["C", 0.5, 0.3333, 0.3657], ["C", 0.6667, 0.6667, 0.3657], ["C", 0.8333, 0.0, 0.3657], ["C", 0.6667, 0.1667, 0.3657], ["C", 0.8333, 0.5, 0.3657], ["C", 0.0, 0.8333, 0.3657], ["C", 0.0, 0.3333, 0.3657], ["H", 0.1667, 0.6667, 0.3422], ["H", 0.3333, 0.0, 0.3422], ["H", 0.1667, 0.1667, 0.3422], ["H", 0.3333, 0.5, 0.3422], ["H", 0.5, 0.8333, 0.3422], ["H", 0.5, 0.3333, 0.3422], ["H", 0.6667, 0.6667, 0.3422], ["H", 0.8333, 0.0, 0.3422], ["H", 0.6667, 0.1667, 0.3422], ["H", 0.8333, 0.5, 0.3422], ["H", 0.0, 0.8333, 0.3422], ["H", 0.0, 0.3333, 0.3422], ["Si", 0.0042, 0.5125, 0.0006], ["Si", 0.1666, 0.8371, 0.0023], ["Si", 0.9936, 0.9989, 0.9998], ["Si", 0.1646, 0.3405, 0.0004], ["Si", 0.3459, 0.667, 0.9998], ["Si", 0.3346, 0.1656, 0.9997], ["Si", 0.4971, 0.4902, 0.998], ["Si", 0.6712, 0.8312, 0.9994], ["Si", 0.4936, 0.9913, 0.9992], ["Si", 0.6674, 0.331, 0.9979], ["Si", 0.8323, 0.6671, 0.0009], ["Si", 0.8312, 0.1652, 0.0005], ["C", 0.1761, 0.6712, 0.0138], ["C", 0.3338, 0.001, 0.0148], ["C", 0.1652, 0.1678, 0.0118], ["C", 0.3368, 0.4983, 0.0144], ["C", 0.5058, 0.8344, 0.0139], ["C", 0.5021, 0.3311, 0.0132], ["C", 0.6624, 0.6604, 0.0129], ["C", 0.8321, 0.0007, 0.0149], ["C", 0.6629, 0.1631, 0.0123], ["C", 0.8313, 0.4991, 0.0136], ["C", 0.9977, 0.8343, 0.015], ["C", 0.9965, 0.3374, 0.0136], ["Si", 0.1691, 0.6673, 0.055], ["Si", 0.3337, 0.0003, 0.0554], ["Si", 0.1661, 0.1664, 0.0543], ["Si", 0.3345, 0.4998, 0.0551], ["Si", 0.5017, 0.834, 0.0551], ["Si", 0.5008, 0.3333, 0.0546], ["Si", 0.665, 0.6654, 0.0547], ["Si", 0.8322, 0.9997, 0.0555], ["Si", 0.6655, 0.1658, 0.0544], ["Si", 0.8322, 0.4992, 0.0549], ["Si", 0.9994, 0.834, 0.0556], ["Si", 0.9992, 0.3345, 0.0549], ["C", 0.1667, 0.5, 0.0688], ["C", 0.3333, 0.8333, 0.0688], ["C", 0.1667, 1.0, 0.0688], ["C", 0.3333, 0.3333, 0.0688], ["C", 0.5, 0.6667, 0.0688], ["C", 0.5, 0.1667, 0.0688], ["C", 0.6667, 0.5, 0.0688], ["C", 0.8333, 0.8333, 0.0688], ["C", 0.6667, 1.0, 0.0688], ["C", 0.8333, 0.3333, 0.0688], ["C", 0.0, 0.6667, 0.0688], ["C", 0.0, 0.1667, 0.0688], ["Si", 0.1667, 0.5, 0.1102], ["Si", 0.3333, 0.8333, 0.1102], ["Si", 0.1667, 1.0, 0.1102], ["Si", 0.3333, 0.3333, 0.1102], ["Si", 0.5, 0.6667, 0.1102], ["Si", 0.5, 0.1667, 0.1102], ["Si", 0.6667, 0.5, 0.1102], ["Si", 0.8333, 0.8333, 0.1102], ["Si", 0.6667, 1.0, 0.1102], ["Si", 0.8333, 0.3333, 0.1102], ["Si", 0.0, 0.6667, 0.1102], ["Si", 0.0, 0.1667, 0.1102], ["C", 0.1667, 0.6667, 0.1241], ["C", 0.3333, 0.0, 0.1241], ["C", 0.1667, 0.1667, 0.1241], ["C", 0.3333, 0.5, 0.1241], ["C", 0.5, 0.8333, 0.1241], ["C", 0.5, 0.3333, 0.1241], ["C", 0.6667, 0.6667, 0.1241], ["C", 0.8333, 0.0, 0.1241], ["C", 0.6667, 0.1667, 0.1241], ["C", 0.8333, 0.5, 0.1241], ["C", 0.0, 0.8333, 0.1241], ["C", 0.0, 0.3333, 0.1241], ["Si", 0.1667, 0.6667, 0.1654], ["Si", 0.3333, 0.0, 0.1654], ["Si", 0.1667, 0.1667, 0.1654], ["Si", 0.3333, 0.5, 0.1654], ["Si", 0.5, 0.8333, 0.1654], ["Si", 0.5, 0.3333, 0.1654], ["Si", 0.6667, 0.6667, 0.1654], ["Si", 0.8333, 0.0, 0.1654], ["Si", 0.6667, 0.1667, 0.1654], ["Si", 0.8333, 0.5, 0.1654], ["Si", 0.0, 0.8333, 0.1654], ["Si", 0.0, 0.3333, 0.1654], ["C", 1.0, 0.5, 0.179], ["C", 0.1667, 0.8333, 0.179], ["C", 0.0, 0.0, 0.179], ["C", 0.1667, 0.3333, 0.179], ["C", 0.3333, 0.6667, 0.179], ["C", 0.3333, 0.1667, 0.179], ["C", 0.5, 0.5, 0.179], ["C", 0.6667, 0.8333, 0.179], ["C", 0.5, 1.0, 0.179], ["C", 0.6667, 0.3333, 0.179], ["C", 0.8333, 0.6667, 0.179], ["C", 0.8333, 0.1667, 0.179], ["Si", 1.0, 0.5, 0.2205], ["Si", 0.1667, 0.8333, 0.2205], ["Si", 0.0, 0.0, 0.2205], ["Si", 0.1667, 0.3333, 0.2205], ["Si", 0.3333, 0.6667, 0.2205], ["Si", 0.3333, 0.1667, 0.2205], ["Si", 0.5, 0.5, 0.2205], ["Si", 0.6667, 0.8333, 0.2205], ["Si", 0.5, 1.0, 0.2205], ["Si", 0.6667, 0.3333, 0.2205], ["Si", 0.8333, 0.6667, 0.2205], ["Si", 0.8333, 0.1667, 0.2205], ["C", 0.1667, 0.6667, 0.2343], ["C", 0.3333, 0.0, 0.2343], ["C", 0.1667, 0.1667, 0.2343], ["C", 0.3333, 0.5, 0.2343], ["C", 0.5, 0.8333, 0.2343], ["C", 0.5, 0.3333, 0.2343], ["C", 0.6667, 0.6667, 0.2343], ["C", 0.8333, 0.0, 0.2343], ["C", 0.6667, 0.1667, 0.2343], ["C", 0.8333, 0.5, 0.2343], ["C", 0.0, 0.8333, 0.2343], ["C", 0.0, 0.3333, 0.2343], ["H", 0.1667, 0.6667, 0.2577], ["H", 0.3333, 0.0, 0.2577], ["H", 0.1667, 0.1667, 0.2577], ["H", 0.3333, 0.5, 0.2577], ["H", 0.5, 0.8333, 0.2577], ["H", 0.5, 0.3333, 0.2577], ["H", 0.6667, 0.6667, 0.2577], ["H", 0.8333, 0.0, 0.2577], ["H", 0.6667, 0.1667, 0.2577], ["H", 0.8333, 0.5, 0.2577], ["H", 0.0, 0.8333, 0.2577], ["H", 0.0, 0.3333, 0.2577], ["O", 0.673, 0.1575, 0.9161], ["Si", 0.6839, 0.1137, 0.6635], ["Si", 0.6816, 0.4495, 0.7826], ["O", 0.2293, 0.7997, 0.7387], ["Si", 0.1321, 0.038, 0.6958], ["Si", 0.7783, 0.2685, 0.9408], ["N", 0.6121, 0.183, 0.6873], ["N", 0.8545, 0.2665, 0.8439], ["N", 0.2884, 0.6827, 0.7819], ["B", 0.9321, 0.1121, 0.9498], ["Si", 0.2562, 0.6097, 0.8932], ["N", 0.093, 0.5657, 0.879], ["N", 0.9451, 0.9909, 0.9623], ["N", 0.0166, 0.8739, 0.6804], ["N", 0.9444, 0.3936, 0.9254], ["N", 0.6045, 0.5529, 0.8845], ["N", 0.8988, 0.1632, 0.7541], ["Si", 0.2963, 0.4776, 0.7173], ["N", 0.4485, 0.9498, 0.9622], ["Si", 0.4473, 0.8151, 0.9408], ["Si", 0.8108, 0.8221, 0.9493], ["O", 0.1207, 0.0877, 0.7769], ["Si", 0.2753, 0.7459, 0.7102], ["Si", 0.8262, 0.5178, 0.6494], ["N", 0.0064, 0.7048, 0.9136], ["N", 0.7592, 0.0261, 0.6853], ["N", 0.9837, 0.5197, 0.6374], ["Si", 0.5046, 0.1519, 0.7844], ["Si", 0.0222, 0.2917, 0.8292], ["N", 0.1455, 0.6286, 0.6887], ["Si", 0.9796, 0.3589, 0.7421], ["N", 0.0737, 0.8026, 0.7783], ["O", 0.0309, 0.5219, 0.7579], ["N", 0.023, 0.1829, 0.9251], ["Si", 0.5017, 0.8054, 0.8557], ["N", 0.7415, 0.6294, 0.783], ["Si", 0.3154, 0.9861, 0.9502], ["N", 0.2521, 0.4754, 0.9151], ["N", 0.4717, 0.451, 0.959], ["O", 0.0092, 0.5677, 0.9667], ["Si", 0.9196, 0.1253, 0.6692], ["O", 0.0238, 0.9737, 0.6333], ["Si", 0.4511, 0.732, 0.76], ["Si", 0.1348, 0.6581, 0.6543], ["B", 0.0567, 0.8815, 0.6498], ["N", 0.0489, 0.2412, 0.8634], ["N", 0.8482, 0.1846, 0.6422], ["Si", 0.9008, 0.7505, 0.7671], ["N", 0.4627, 0.2683, 0.9057], ["N", 0.5391, 0.6354, 0.6293], ["N", 0.4993, 0.3134, 0.7801], ["N", 0.1122, 0.0216, 0.8911], ["O", 0.9605, 0.1434, 0.8089], ["N", 0.0824, 0.1676, 0.6814], ["N", 0.3307, 0.4555, 0.6788], ["Si", 0.6477, 0.2492, 0.7255], ["Si", 0.4639, 0.0093, 0.8447], ["O", 0.7771, 0.4501, 0.8978], ["Si", 0.832, 0.5113, 0.7198], ["N", 0.3613, 0.6542, 0.7265], ["O", 0.3378, 0.0275, 0.7769], ["O", 0.8216, 0.6516, 0.6318], ["N", 0.8297, 0.0659, 0.8845], ["B", 0.231, 0.5611, 0.8], ["Si", 0.9793, 0.8346, 0.8952], ["N", 0.5472, 0.9694, 0.8723], ["N", 0.1351, 0.8146, 0.6382], ["N", 0.4028, 0.6694, 0.9635], ["Si", 0.6662, 0.0197, 0.8997], ["Si", 0.4279, 0.6148, 0.6585], ["N", 0.1749, 0.3857, 0.9647], ["Si", 0.1787, 0.9815, 0.7652], ["N", 0.3123, 0.6872, 0.6393], ["Si", 0.6154, 0.4033, 0.8841], ["O", 0.7426, 0.7741, 0.7012], ["Si", 0.8725, 0.7362, 0.6982], ["N", 0.2961, 0.1374, 0.6768], ["Si", 0.1458, 0.6936, 0.7665], ["Si", 0.3121, 0.0954, 0.8917], ["O", 0.3805, 0.653, 0.8688], ["Si", 0.008, 0.7054, 0.9508], ["Si", 0.6533, 0.8594, 0.7029], ["O", 0.6282, 0.33, 0.854], ["O", 0.6911, 0.3657, 0.6357], ["Si", 0.4302, 0.8556, 0.6612], ["N", 0.8455, 0.8797, 0.7731], ["N", 0.6622, 0.3209, 0.959], ["O", 0.4168, 0.8473, 0.8302], ["O", 0.6041, 0.8845, 0.9237], ["N", 0.8474, 0.3552, 0.7203], ["N", 0.3672, 0.9125, 0.6894], ["N", 0.542, 0.0003, 0.6396], ["Si", 0.087, 0.3628, 0.9314], ["O", 0.3113, 0.9829, 0.9153], ["O", 0.6503, 0.7947, 0.8564], ["Si", 0.714, 0.06, 0.7516], ["N", 0.5568, 0.712, 0.7824], ["O", 0.3852, 0.4108, 0.7341], ["O", 0.8872, 0.7677, 0.8648], ["N", 0.8189, 0.564, 0.6841], ["N", 0.157, 0.8536, 0.9648], ["O", 0.127, 0.3775, 0.7268], ["Si", 0.7175, 0.291, 0.8294], ["Si", 0.478, 0.3356, 0.7434], ["N", 0.1486, 0.4381, 0.8122], ["N", 0.5626, 0.1278, 0.8174], ["Si", 0.7231, 0.724, 0.8781], ["O", 0.3224, 0.7503, 0.9159], ["N", 0.4523, 0.1885, 0.7248], ["N", 0.2725, 0.2843, 0.6286], ["N", 0.516, 0.7736, 0.6771], ["N", 0.7814, 0.4006, 0.8006], ["N", 0.6245, 0.1464, 0.7575], ["N", 0.6689, 0.4227, 0.7382], ["O", 0.1513, 0.0061, 0.7293], ["Si", 0.4922, 0.3047, 0.9441], ["B", 0.6979, 0.7413, 0.781], ["O", 0.351, 0.055, 0.8596], ["Si", 0.4238, 0.1003, 0.6932], ["Si", 0.3418, 0.4979, 0.9482], ["Si", 0.2603, 0.2752, 0.6659], ["N", 0.8199, 0.8197, 0.9117], ["N", 0.6058, 0.8956, 0.7364], ["Si", 0.9524, 0.5246, 0.9011], ["Si", 0.0156, 0.1171, 0.8904], ["B", 0.8887, 0.1897, 0.8654], ["N", 0.8486, 0.6943, 0.9634], ["Si", 0.9578, 0.0658, 0.7788], ["N", 0.3549, 0.1547, 0.9622], ["N", 0.9045, 0.6887, 0.7315], ["N", 0.8398, 0.166, 0.9625]]}, "definitions": "The barrier for holes is the channel's valence edge less the insulator's, and that for electrons is the insulator's conduction edge less the channel's. By our own rule, the glass's valence edge passes over one filled level for every 20 anions, which in oxides usually puts it 0.2 to 0.7 eV under the highest, and with nitrogen can put it further. Its conduction edge passes over up to as many empty levels that are spread over fewer than ten atoms.", "run_times": ["r²SCAN and HSE06 on the channel's crystal (8 atoms): 8 s on 16 vCPUs (Intel Xeon).", "melt, quench and vibrations of the glass with PET-MAD, 6 runs (127 atoms): 2,430 to 2,977 s each on 4 vCPUs (AMD EPYC).", "r²SCAN relaxation of the glass in the DFT code, 5 runs (127 atoms): 113 to 867 s each on 16 vCPUs (AMD EPYC, Intel Xeon).", "levels of the glass in the DFT code, once with HSE06 and twice with dielectric-dependent PBE0, 5 runs (127 atoms): 139 to 190 s each on 16 vCPUs (AMD EPYC).", "r²SCAN relaxation of the glass in the DFT code, with no result: 272 s on 16 vCPUs (AMD EPYC).", "melt and quench of the insulator on the channel with PET-MAD, 10 runs (299 atoms): 1,435 to 1,891 s each on 16 vCPUs (AMD EPYC, Intel Xeon).", "r²SCAN relaxation of the stack in the DFT code, 10 runs (395 atoms): 134 to 508 s each on 16 vCPUs (AMD EPYC, Intel Xeon)."]}